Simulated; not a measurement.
{"formula": "CrAs", "space_group": "P6_3/mmc", "property": "relaxed structure and ground state", "method": {"name": "r²SCANh", "program": "dft", "in_general": "The crystal is relaxed with density functional theory in a plane-wave PAW code, using r²SCANh, a hybrid of r²SCAN with a tenth of exact exchange, with spin. DFT starts from a learned potential's guess (PET-MAD or PET-OMat) where that lies near the starting structure, and from the starting structure too where the guess goes far. A few collinear magnetic orders are tried wherever a moment survives, and the relaxation keeps the starting symmetry unless such an order lowers it. All this is at 0 K, for perfectly ordered crystals, without zero-point energy, spin–orbit coupling, a Hubbard U or long-range dispersion forces. Here r²SCAN relaxes each crystal first and searches its magnetic orders. r²SCANh then relaxes it again on a coarser k-mesh, and its energy is corrected to the usual mesh by the change that r²SCAN shows between the two. That leaves an error of about 2 meV per atom in an insulator, and up to 20 in a metal. Where both functionals give a crystal no moments and a gap of over 0.15 eV, and r²SCAN shows that the coarser mesh displaces its structure, that is corrected in the same way.", "caveats": ["In a magnetic alloy or element, r²SCANh has several states of the d orbitals, and one of lower symmetry may lie below this one. In our tests in HSE06 one did in four of eight such metals, by 0.04 to 0.21 eV per atom. Opposed spins can themselves lower the symmetry and reach such a state, so the difference between the two orders may be off by as much."]}, "notes": ["In a magnetic alloy or element, r²SCANh has several states of the d orbitals, and one of lower symmetry may lie below this one. In our tests in HSE06 one did in four of eight such metals, by 0.04 to 0.21 eV per atom. Opposed spins can themselves lower the symmetry and reach such a state, so the difference between the two orders may be off by as much.", "r²SCANh began from r²SCAN's result, and ran on a coarser k-mesh. Its energy is corrected to the usual mesh by the change that r²SCAN shows between the two, which in a metal leaves it uncertain by 5 to 20 meV per atom."], "values": {"volume_Å3_per_atom": 16.92, "density_g_per_cm3": 6.23, "formation_energy_eV_per_atom": -0.444, "band_gap_eV": 0.0, "magnetic_order": "antiferromagnetic", "net_spin_moment_μB_per_formula_unit": 0.0, "largest_atomic_spin_moment_μB": 3.02}, "structure": {"cell": {"a": 3.759, "c": 5.53}, "sites": [["Cr", "2a", 0, 0, 0], ["As", "2c", "1/3", "2/3", 0.25]], "relaxed_in": "r²SCANh", "starting_structure": "a measured one from the Crystallography Open Database", "before_relaxation": {"space_group": "Pnma", "cell": {"a": 5.741, "b": 3.486, "c": 6.222}, "sites": [["Cr", "4c", 0.01, 0.25, 0.19], ["As", "4c", 0.2, 0.25, 0.58]]}}, "measured": ["The calculation began from the structure of COD 9008929 (Wyckoff, Crystal Structures, volume 1, 1963)."], "notes_on_the_results": {"notes": ["Relaxed CrAs: space group P6_3/mmc, 4 atoms in the primitive cell, 16.92 Å³ per atom, 6.23 g/cm³", "The crystal began in space group Pnma with 8 atoms in the primitive cell, and ended within 0.03 Å of this higher symmetry.", "Neighbours: Cr has 6 As at 2.57 Å and 2 Cr at 2.77 Å [CrAs₆ octahedron, angles 86 to 94°]. As has 6 Cr at 2.57 Å.", "Formation energy: −0.444 eV per atom, from antiferromagnetic bcc Cr (space group Im-3m) and grey As (space group R-3m).", "Magnetism: undecided, since r²SCANh can't rank its best parallel and opposed orders. The results here are for the one that is antiferromagnetic, with no net moment. Spins are opposed in all of the Cr–Cr pairs at 2.77 Å and in none at 3.76 Å. The spins form alternating (001) layers, 2.8 Å apart. The moments within atomic spheres, whose radii are about 0.4 of each atom's shortest bond and so grow with it, are Cr ±3.02 μB. r²SCAN searched the magnetic orders from 26 collinear starts, and its best with opposed spins was then relaxed in r²SCANh, as were parallel spins. In r²SCANh it lies 16.0 meV per Cr below them, give or take 40 on these k-meshes, which is too little to rank them. The order that can't be ranked against this one has a net moment. In r²SCAN itself, the best order with opposed spins lies 25 meV per Cr below parallel spins.", "r²SCAN had relaxed the crystal to 16.71 Å³ per atom.", "The first relaxation, in r²SCAN, raised the symmetry, so r²SCANh was also started from the starting structure. That start ended within 20 meV per atom of the first, which is too near to rank them on these k-meshes. The first one's result is given.", "Band gap (r²SCANh): none, so it is a metal. The run keeps the crystal's symmetry, so it would miss a gap that needs orbitals or charges to order."]}, "run_times": {"this_calculation": ["r²SCAN single point, 34 runs (8 atoms): from 8 s (90 k-points, spin-polarised) to 34 s (240 k-points, spin-polarised, light settings) on 4 vCPUs, summing to 8.7 min.", "r²SCAN single point, 30 runs (spin-polarised): from 6 s (16 atoms, 120 k-points, light settings) to 51 s (16 atoms, 5×5×5 k-mesh, light settings) on 16 vCPUs, summing to 8.1 min.", "r²SCAN relaxation, 12 runs (spin-polarised): from 18 s (8 atoms, 300 k-points, 5 steps) to 54 s (16 atoms, 160 k-points, 6 steps) on 16 vCPUs, summing to 5.5 min.", "r²SCANh single point, 8 runs (8 atoms, 108 k-points, spin-polarised): 98 s to 4.5 min each on 16 vCPUs, summing to 22 min.", "r²SCANh relaxation, 5 runs (8 atoms, 108 k-points, spin-polarised): from 4.5 min (2 steps) to 26 min (10 steps) on 16 vCPUs, summing to 62 min.", "Together these used 27 vCPU-hours."]}}